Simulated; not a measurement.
{"formula": "Ir2Cu2Zn5", "space_group": "P-1", "property": "relaxed structure and formation energy", "method": {"name": "r²SCAN", "program": "dft", "known_error": "On alloys and other crystals with few anions or none in our tests, it missed measured formation enthalpies by 0.05 eV per atom and volumes by 1.5% on average. Its competing phases and elements may have used any of our builds. Put on one zero, their energies agreed within 0.13 meV per atom in nine of ten, but about one magnetic run in fifty ended in another state."}, "notes": ["A learned potential took the relaxation's first steps, and DFT finished it. No distortion of lower symmetry was looked for, except any that an order of spins or orbitals brings, so the crystal may be unstable against one.", "The values with spin–orbit coupling rest on a further run, with no atom moved. All the others leave it out.", "The hull is built from a list of measured and predicted phases of these elements, in the same method. Most of those were relaxed by a learned potential and then loosely by DFT, which in a few left the potential's cell as it was.", "In our tests the cohesive energies of 22 transition metals missed by 0.4 eV per atom on average, and a compound carries its elements' errors in proportion.", "The states at the Fermi level are averaged over about 0.1 eV.", "A label such as Zn1 counts that element's sites, in the structure's order.", "The formation energy is relative to fcc Ir, fcc Cu and hcp Zn.", "Our list of phases has no other structure of this formula, so none was compared."], "structure": {"cell": {"a": 4.531, "b": 4.586, "c": 6.805, "alpha": 74.34, "beta": 81.45, "gamma": 60.81}, "sites": [["Ir", "2i", 0.3014, 0.5699, 0.3268], ["Cu", "2i", 0.3348, 0.3335, 1.0002], ["Zn", "1a", 0, 0, 0], ["Zn", "2i", 0.0276, 0.762, 0.672], ["Zn", "2i", 0.362, 0.1046, 0.6705]], "relaxed_in": "r²SCAN", "before_relaxation": {"source": "a calculated one from the Alexandria database", "space_group": "P-1", "cell": {"a": 4.597, "b": 4.662, "c": 6.858, "alpha": 74.99, "beta": 81.84, "gamma": 60.53}, "sites": [["Ir", "2i", 0.3064, 0.5675, 0.3267], ["Cu", "2i", 0.3349, 0.334, 0.9998], ["Zn", "1a", 0, 0, 0], ["Zn", "2i", 0.0224, 0.7645, 0.6711], ["Zn", "2i", 0.3578, 0.1077, 0.6697]]}}, "values": {"formation_energy_eV_per_atom": -0.187, "energy_above_hull_meV_per_atom": 51, "cohesive_energy_eV_per_atom": 3.45, "band_gap_eV": 0.0, "states_at_fermi_level_per_eV_per_atom": 0.27, "unenhanced_sommerfeld_coefficient_mJ_per_K2_per_mol_of_atoms": 0.64, "density_g_per_cm3": 11.71, "volume_Å3_per_atom": 13.21, "magnetic_order": "none", "formation_energy_with_spin_orbit_eV_per_atom": -0.178, "band_gap_with_spin_orbit_eV": 0.0, "states_at_fermi_level_with_spin_orbit_per_eV_per_atom": 0.29, "dimensions_of_bonding": 3, "is_polar": false, "nearest_neighbours_Å": {"Ir–Zn": 2.57, "Cu–Zn": 2.58}, "neighbours": {"Ir": "9 Zn at 2.57 to 2.70 Å, 2 Cu at 2.64 and 2.68 Å and 1 Ir at 2.92 Å [anticuboctahedron]", "Cu": "7 Zn at 2.58 to 2.69 Å, 3 Cu (1 at 2.61, 1 at 2.65 and 1 at 2.67 Å) and 2 Ir at 2.64 and 2.68 Å [cuboctahedron]", "Zn1": "2 Ir at 2.57 Å, 6 Cu (4 at 2.63 and 2 at 2.67 Å) and 4 Zn (2 at 2.65 and 2 at 2.70 Å) [cuboctahedron]", "Zn2": "2 Cu at 2.58 and 2.64 Å, 4 Ir (1 at 2.60, 2 at 2.65 and 1 at 2.68 Å) and 6 Zn at 2.63 to 2.88 Å [anticuboctahedron]", "Zn3": "2 Cu at 2.60 and 2.69 Å, 4 Ir at 2.61 to 2.70 Å and 6 Zn at 2.63 to 2.88 Å [anticuboctahedron]"}, "lowest_mixture_of_other_formulas": [{"formula": "Ir4Zn9", "space_group": "I4/mmm", "share_of_atoms": 0.619, "formation_energy_eV_per_atom": -0.305, "structure_is_from": "our own calculations"}, {"formula": "Cu3Zn", "space_group": "Pm-3m", "share_of_atoms": 0.254, "formation_energy_eV_per_atom": -0.076, "structure_is_by_analogy": true}, {"formula": "IrCuZn2", "space_group": "P4/mmm", "share_of_atoms": 0.127, "formation_energy_eV_per_atom": -0.231, "structure_is_from": "Alexandria"}], "energy_above_that_mixture_meV_per_atom": 51}, "notes_on_the_results": {"notes": ["No lower state came from starting with parallel spins."]}, "run_times": {"relaxation_and_ground_state": ["The learned potential PET-MAD, first guess at the structure, which DFT may not use (9 atoms): 15 s on 4 vCPUs (Intel Xeon).", "r²SCAN single point (9 atoms, 75 k-points, spin-polarised): 14 s on 4 vCPUs (AMD EPYC).", "r²SCAN single point, 4 runs (9 atoms): from 8 s (320 k-points, light settings) to 17 s (847 k-points) on 16 vCPUs (AMD EPYC), summing to 49 s.", "r²SCAN relaxation, 2 runs (9 atoms): 18 s (320 k-points, 6 steps) and 31 s (847 k-points, 4 steps) on 16 vCPUs (AMD EPYC).", "r²SCAN single point with band energies (9 atoms, 432 k-points, bands at 994 k-points): 20 s on 16 vCPUs (AMD EPYC).", "r²SCAN single point with density of states (9 atoms, 168 k-points, 1,344-point k-mesh for the density of states): 17 s on 16 vCPUs (AMD EPYC).", "r²SCAN+SOC single point with density of states (9 atoms, 168 k-points, 1,344-point k-mesh for the density of states): 67 s on 16 vCPUs (AMD EPYC).", "Together these used 56 vCPU-minutes."]}}